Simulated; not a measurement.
{"formula": "PrLuSe3", "space_group": "Cmcm", "property": "the gap in a hybrid that is tuned to an exact condition in this crystal", "method": {"name": "an optimally tuned hybrid, starting from the crystal as relaxed in r²SCAN+rVV10", "program": "Our DFT code; Quantum ESPRESSO 7.5 and the patched development version 8.0dev_s227 for the tuning; Wannier90 4.0.3", "run_in": "an optimally tuned hybrid", "in_general": "It is a PBE-based variant of Wing et al.'s hybrid (arXiv:2012.03278). Exact exchange has a share 1/ε∞ at long range. At short range it is tuned until removing an electron from a valence Wannier function costs its level's depth. Elements beyond Ni bring spin–orbit coupling. On 16 simple solids' measured cells, ours missed measured gaps by 0.13 eV on average, 0.4 at worst, allowing for omitted zero-point motion. Quantum ESPRESSO gives the energies, Wannier90 the function, pydefect the images' term and our DFT code the bands. Our own scripts find the share and the function's level and spread, and take spin–orbit coupling and off-mesh edges from a simpler hybrid.", "caveats": ["With r²SCAN's permittivity in place of a hybrid's, this version's gaps lay 0.1 eV under the published method's on average in 16 solids, and 0.3 eV under at most.", "Our PAW files hold the 4f electrons of Pr in the core, as those of a trivalent ion, so its 4f moments and levels are left out unless a method treats that shell by name."]}, "notes": ["The share at short range was tuned on a Wannier function of the topmost isolated valence bands (9 per formula unit), the one whose mean level was highest in a first trial. Its centre is at Se, and its spread is 2.89 Å².", "The 4f electrons of Pr are held in the core, so this is the gap between the other bands, and any 4f level inside it is missed. The hybrid's stated error wasn't measured on such crystals.", "Our DFT code can't include spin–orbit coupling with that core."], "values": {"band_gap_by_the_optimally_tuned_hybrid_in_eV": 1.43, "excess_of_the_least_direct_gap_over_the_band_gap_by_the_optimally_tuned_hybrid_in_eV": 0.51, "tuned_share_of_exact_exchange_at_short_range_in_%": 33.5, "spread_of_the_Wannier_function_that_it's_tuned_on_in_Å²": 2.89}, "structure": {"cell": {"a": 4.02, "b": 13.026, "c": 9.926}, "sites": [["Pr", "4c", 0, 0.2522, 0.25], ["Lu", "4a", 0, 0, 0], ["Se", "4c", 0, 0.9163, 0.25], ["Se", "8f", 0, 0.3573, 0.5613]], "relaxed_in": "r²SCAN+rVV10", "starting_structure": "a measured one from the Crystallography Open Database"}, "notes_on_the_results": {"notes": ["The crystal as relaxed in r²SCAN+rVV10 was calculated, with no atom moved, in a hybrid based on PBE whose share of exact exchange changes smoothly with the distance between electrons, from one value to another, and is half-way at 1.3 Å. That distance, set by a range parameter of 0.2 per bohr, is held fixed. Quantum ESPRESSO and Wannier90 tuned the share, and our DFT code gave the bands. In the tuning alone, Lu's filled 4f shell was held in the core.", "At long range the share is 12.8%, the inverse of the electronic permittivity, which by perturbation theory in r²SCAN is 7.79, the mean of the principal values 7.62, 7.64 and 8.12.", "In exact theory, taking an electron out of the highest filled level costs just that level's depth. A solid's bands are too spread out to show whether a hybrid obeys this, so it is asked of the function. In a cell of 50 atoms, with 0.24 eV added for the hole's periodic images, taking the electron out cost 0.14 eV more than the depth at a share of 25%, and 0.01 eV more than the depth at a share of 33%. A straight line through those gives the tuned share, 33.5%. An error of a tenth in the images' term would move that by 1.5 points.", "Band gap in the tuned hybrid, without spin–orbit coupling: 1.43 eV, indirect, from Γ to the zone-boundary point k = (0, 1, 0). The least direct gap is 1.94 eV, at a point near k = (0, 0.67, 0). Here k is in the reciprocal axes of the conventional cell."]}, "run_times": {"this_calculation": ["Our DFT code, r²SCAN DFPT permittivity and Born charges with their ground state (10 atoms, 96 k-points, 96-point k-mesh for the field's response in a reduced basis): 6.6 min on 16 vCPUs (Intel Xeon).", "pydefect, image-charge correction: 3 s on 4 vCPUs (Intel Xeon).", "Our DFT code, PBE0 single point (10 atoms, 81 k-points): 61 s on 16 vCPUs (AMD EPYC).", "Our DFT code, PBE0 single point with band energies (10 atoms, 81 k-points, bands at 3 k-points): 1.8 min on 16 vCPUs (AMD EPYC).", "Our DFT code, range-separated hybrid single point (10 atoms, 81 k-points): 72 s on 16 vCPUs (AMD EPYC)."]}}